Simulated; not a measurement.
{"formula": "AgTe5", "space_group": "Cmcm", "property": "optical response and colour of a metal", "method": {"name": "r²SCAN+rVV10", "program": "dft", "known_error": "In our tests on 21 metals, its reflectance near 633 nm missed the measured one by 4 percentage points in the median, but by 19 to 28 in copper, TiN and AuAl₂, and in an earlier test by 38 in VN."}, "notes": ["The spectrum is that of independent particles, without local fields or spin–orbit coupling. The free electrons' damping isn't calculated, but taken as 0.1 eV. The transitions between bands are smeared by 0.1 eV, and their lifetimes, which would smooth peaks and dips, are left out.", "A reflectance is a flat surface's at normal incidence, and the colour is that of its mirror reflection in daylight. They and ε are means over polarisations. The film is free-standing and has that mean ε, and the sunlight is AM1.5G. The sphere is far smaller than the wavelength, and a value for a range is a mean over photon energy. The dip is the lowest clear local minimum from 390 to 750 nm, and its place is only rough.", "Local fields would change ε most for light polarised perpendicular to its layers.", "The lowest plasmon is taken as the first energy at which ε₁ rises through zero with an ε₂ under 2, or under 5 if that zero is sharp. The strongest peak of energy loss can lie far higher. Over 8 eV ε₁ often grazes zero, so the plasmon can be many eV wide, and another zero could have counted. Its energy hasn't been tested against measurement."], "structure": {"cell": {"a": 6.099, "b": 8.587, "c": 13.457}, "sites": [["Ag", "4c", 0, 0.1241, 0.25], ["Te", "4c", 0, 0.6183, 0.25], ["Te", "8f", 0, 0.1151, 0.5968], ["Te", "8f", 0, 0.3628, 0.0979]], "relaxed_in": "r²SCAN+rVV10", "starting_structure": "a calculated one from the Alexandria database"}, "values": {"unscreened_plasma_energy_of_free_electrons_eV": 5.51, "least_unscreened_plasma_energy_over_polarisations_eV": 4.69, "polarisation_of_plasmon_and_onset": "along a", "lowest_plasmon_eV": 16.92, "interband_onset_eV": null, "reflectance_percent": {"450 nm": 83, "550 nm": 83, "633 nm": 83, "650 nm": 82}, "permittivity_at_633_nm": {"ε1": -26, "ε2": 19}, "dip_in_reflectance": {"wavelength_nm": 720, "reflectance_percent": 79}, "interband_ε2": {"0.5 eV": 165, "0.75 eV": 86, "1 eV": 45, "1.25 eV": 31, "1.5 eV": 26, "2 eV": 16, "3 eV": 3.6, "5 eV": 2.9}, "plasmonic_quality_−ε1/ε2_at_633_nm": 1.4, "colour_CIELAB": {"L*": 93, "a*": 0, "b*": 0, "C*": 0}, "sunlight_absorbed_by_an_opaque_piece_percent": 18, "daylight_through_a_10_nm_film_percent": 23, "width_of_hyperbolic_range_eV": 0.0, "absorption_of_a_small_sphere_in_water_um2_per_um3": {"400 to 700 nm": 11, "700 to 1350 nm": 2.4}, "mean_interband_ε2_from_800_to_2500_nm": 62}, "ground_state": {"method": "r²SCAN+rVV10", "program": "dft", "energy_above_hull_meV_per_atom": 22, "magnetic_order": "none"}, "notes_on_the_results": {"notes": ["The free electrons' plasma energy is 5.51 eV (6.5 along a, 4.7 along b and 5.2 along c). The plasmon is given for light polarised along a, where the crystal conducts best. That polarisation's ε₁ first rises through zero at 5.82 eV, but with an ε₂ of 3.0 that is too damped to count as a plasmon. With such a loss a zero counts only if its width is under a fifth of its energy, and this one's width is 2.05 eV. The lowest zero that is sharp, or has little loss, is the plasmon at 16.92 eV.", "For light polarised along a, the ε₂ of the transitions between bands is already over 1 at 0.3 eV, the lowest energy that is looked at, so no onset is given. A clear window, in which it stays under 1 just above the plasmon, is looked for only where the plasmon lies under 5 eV.", "At 633 nm, by axis, ε is −27 + 7.5i along a, −27 + 26i along b and −24 + 22i along c. Depending on the polarisation, it reflects 91% along a, 79% along b and 78% along c, a contrast of 13 points.", "Between 0.5 and 5 eV, a small sphere of it in water absorbs with its most prominent peak at 3.72 eV, where its cross-section for each volume is 128 μm² per μm³ and ε is −3.2 + 2.6i for the polarisation that absorbs most. The sphere's plasmon needs ε₁ near −3.5 and a small ε₂.", "From 6.67 eV to 7.72 eV, ε₁ is negative for one polarisation and positive for another, and that is the widest of several such stretches. But to count as hyperbolic it has to be larger in size than ε₂ in both, and no such range is 0.05 eV wide. Within that stretch it comes nearest at 6.84 eV, where ε is 0.28 + 5.4i along a, −0.34 + 4.2i along b and 0.40 + 4.2i along c."]}, "run_times": {"this_property": ["r²SCAN+rVV10 single point with independent-particle optics (12 atoms, 192 k-points, 48-point k-mesh for the optics, 198 bands, k·p interpolation between the k-points): 57 s on 16 vCPUs (AMD EPYC)."]}}